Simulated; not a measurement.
{"material": "amorphous Hf₅₄Ta₄₆ oxide", "nominal_atomic_percent": {"Hf": 16.72, "O": 69.04, "Ta": 14.24}, "how_its_cells_were_made": "The learned potential PET-MAD-S 1.6 cooled 6 melts of about 98 atoms (starting temperature 4500 K) at 98 to 99 K/ps, with its pressure corrected to DFT's, to 45% of their starting temperature, and then to 300 K in a few ps. VASP, in r²SCAN+rVV10 without spin, then relaxed each glass's atoms and volume at 0 K. Springs kept the hot anions from pairing. So fast a quench leaves more disorder than a real glass has, and the composition may really crystallise or unmix.", "cell": "Number 6 of 6. One cell's values scatter about the glass's.", "atoms_in_the_cell": {"Hf": 16, "O": 67, "Ta": 14}, "structure": {"method": "A learned potential's quench, last relaxed in r²SCAN+rVV10 by our DFT code.", "cubic_cell_side_angstrom": 10.844, "positions_angstrom": {"Hf": [[8.96, 2.14, 10.44], [3.85, 1.91, 1.69], [4.83, 3.07, 6.05], [9.44, 5.71, 0.73], [4.25, 6.24, 4.71], [4.01, 9.93, 3.52], [9.13, 8.94, 0.31], [6.97, 9.87, 2.78], [4.02, 5.46, 1.37], [6.2, 0.6, 10.73], [6.87, 3.78, 1.59], [0.71, 5.45, 3.25], [0.46, 8.65, 8.52], [1.45, 8.4, 1.25], [3.6, 3.13, 9.32], [7.13, 0.46, 5.72]], "O": [[5.17, 7.39, 6.36], [8.19, 7.15, 10.47], [0.55, 4.99, 1.3], [8.17, 0.63, 3.75], [8.12, 3.47, 3.19], [3.16, 3.46, 4.81], [5.38, 8.83, 2.63], [2.13, 4.5, 8.68], [7.37, 7.89, 7.22], [2.91, 4.17, 0.19], [6.26, 10.38, 7.29], [5.75, 8.12, 9.35], [5.65, 4.76, 0.06], [2.49, 9.72, 2.24], [0.29, 3.58, 3.96], [4.09, 1.19, 6.3], [3.3, 1.11, 3.59], [2.3, 10.03, 5.17], [8.43, 4.03, 0.15], [3.25, 5.57, 6.47], [1.84, 9.09, 10.16], [4.88, 3.6, 2.23], [8.22, 6.43, 5.27], [7.45, 5.82, 1.6], [3.67, 9.68, 7.77], [5.78, 10.56, 4.49], [10.77, 9.94, 1.32], [2.44, 0.77, 0.39], [3.02, 5.57, 3.14], [10.49, 8.77, 4.89], [10.47, 5.12, 9.86], [1.36, 1.63, 5.92], [1.07, 7.51, 3.02], [0.26, 4.54, 6.82], [5.92, 6.31, 3.56], [1.11, 6.25, 5.14], [5.02, 7.07, 0.74], [9.65, 2.65, 8.57], [7.53, 10.16, 0.77], [1.69, 7.92, 6.75], [9.76, 9.44, 9.41], [9.8, 2.03, 1.68], [2.43, 6.67, 0.58], [9.58, 5.97, 2.93], [5.21, 0.45, 1.92], [10.59, 7.46, 0.49], [4.61, 10.32, 10.07], [4.83, 3.47, 7.93], [10.05, 7.63, 7.29], [7.25, 1.97, 0.98], [8.75, 10.22, 6.39], [1.39, 6.81, 8.9], [6.31, 5.8, 8.58], [10.82, 1.27, 10.53], [4.72, 2.11, 10.65], [1.85, 2.44, 2.12], [0.26, 1.0, 3.47], [2.83, 1.44, 8.58], [9.33, 2.25, 5.59], [3.43, 8.03, 4.36], [8.24, 8.24, 2.16], [7.65, 8.61, 4.4], [8.16, 4.63, 7.14], [5.67, 4.96, 5.72], [1.3, 10.43, 8.05], [6.6, 2.32, 5.81], [7.59, 1.1, 9.46]], "Ta": [[1.59, 5.91, 7.1], [2.86, 10.61, 9.63], [2.51, 0.32, 6.68], [7.78, 6.82, 3.39], [1.39, 5.39, 10.3], [9.59, 3.49, 6.99], [6.85, 6.02, 6.81], [0.61, 0.94, 1.4], [1.83, 2.3, 4.17], [1.43, 8.24, 4.84], [8.89, 8.44, 6.02], [9.36, 2.11, 3.62], [6.36, 6.53, 10.41], [5.41, 8.8, 7.66]]}}, "density": {"method": "The volume that VASP's r²SCAN+rVV10 gave after the learned potential's quench.", "known_error": "It was 4% from the measured density (root mean square) in 45 oxide glasses and dense films.", "g_per_cm3": 8.41}, "thermal_conductivity": {"method": "Calculated by the harmonic theory of Allen and Feldman, in r²SCAN+rVV10 without spin, by our plane-wave PAW DFT code. That relaxed the cell's atoms again at its volume, to 0.003 eV/Å, and found its force constants by perturbation theory, at 500 eV and Γ. They were interpolated to 4×4×4 wavevectors, with the long-ranged forces of the Born charges. A mode's diffusivity sums its couplings to the others by the heat flux, and we gave that sum's delta function a Gaussian's standard deviation of 1.1 meV, which is four spacings of the lower half of the modes. The modes have Bose–Einstein statistics, and the structure is frozen at every temperature. Anharmonicity, the long free paths of sound waves, any electrons' heat and a film's interfaces are left out.", "known_error": "It usually reads low, and it failed its check on films. For about 55 bulk oxide glasses at room temperature, it gave a median 0.8 of the measured value, and 0.65 to 1.1 for eight in ten. About a quarter of those were measured as diffusivities, which we multiplied by our own heat capacities. For 19 oxide and nitride films the median was 0.8 too, but that range was 0.5 to 1.6, and it predicted the changes between one laboratory's films no better than assuming none. In–Zn and In–Ga–Zn oxides read 0.45 to 0.75, and no oxide of Hf or Zr could be checked. Other temperatures are nearly unchecked, and the cold values can be much lower still, as Si₃N₄'s was at 100 K.", "at_300_k_w_per_m_k": 0.751, "along_x_y_and_z_at_300_k_w_per_m_k": [0.827, 0.695, 0.729], "by_temperature_w_per_m_k": {"100 K": 0.381, "150 K": 0.515, "200 K": 0.617, "250 K": 0.694, "300 K": 0.751, "400 K": 0.824, "500 K": 0.866, "600 K": 0.892}}, "dielectric_response": {"method": "Perturbation theory in r²SCAN+rVV10 by our DFT code, on a shifted 2×2×2 mesh, with the ions' part from the harmonic modes at Γ. One soft mode can dominate that part in a cell.", "known_error": "These weren't themselves checked against measurements. In 356 oxide cells both constants were a median 2% above those of a method in VASP, whose static constant erred by about 25% against measured oxides. That one was 1.6 to 1.8 times too high for five of nine films with much La or Zr, and only 0.4 to 0.6 of the four highest measured constants, those of Nb₂O₅, SrTa₂O₆, LaLuO₃ and a bismuth borate.", "electronic_dielectric_constant": 4.28, "static_dielectric_constant": 18.6, "mean_born_charges_e": {"Hf": 5.14, "O": -2.45, "Ta": 5.85}}, "run_times": ["r²SCAN+rVV10 relaxation, perturbation theory with a field and Allen–Feldman sums in our DFT code (97 atoms): 741 s on 16 vCPUs (AMD EPYC)."]}